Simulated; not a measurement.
{"formula": "Bi2ScCrO6", "space_group": "P2_1/c", "property": "electric field gradients and quadrupole couplings", "method": {"name": "r²SCAN+U (U = 1 eV on Cr)", "program": "dft", "known_error": "In our tests on 74 crystals, none a known magnet or with a U, 83 quadrupole couplings lay typically 10% from the measured ones, but small ones can be far off, and in four salts with nearly degenerate d orbitals Fe's Mössbauer splittings were mostly 1.6 to 3 times too large."}, "notes": ["The gradients are for atoms at rest. Vzz is the tensor's principal value of largest size. A coupling is the size of eQVzz/h, for the isotope's tabulated quadrupole moment Q (Stone, IAEA, INDC(NDS)-0833, 2021, and for Bi arXiv:2503.19488). A site's number counts its element's sites in the structure's order. The gradients are calculated with harder PAW data than usual, which can change the gradients at elements other than Bi by about a tenth.", "Spin–orbit coupling is left out, which can move the gradients at and beside Bi. In our tests it moved some heavy elements' by next to nothing, and Bi's in Bi₂Se₃ by over half.", "The gradients are those of the magnetic state, whose order, uneven filling of the orbitals or slight distortion can give a site a gradient or an asymmetry that the structure's symmetry forbids. Where it makes a site's atoms differ, the largest is given. An NQR line leaves out the hyperfine field of that order, which would split it.", "The remaining notes are on the crystal's structure and ground state.", "In our tests on oxides, the gap in r²SCAN with a U missed measured ones by 0.5 eV on average, and was about as often too wide as too narrow.", "With spin–orbit coupling a gap in r²SCAN+U is usually too narrow, so it needn't be nearer the real one than the gap without.", "r²SCAN+U can choose the wrong magnetic order, or give one to a crystal that really has none."], "caution": "Some of these results are doubtful; see the notes after them.", "values": {"sites": {"Bi": {"Vzz_1e21_V_per_m2": -13.6, "asymmetry": 0.19, "Vzz_axis": "at 40° to its shortest bond (to O)", "isotope": "209Bi", "quadrupole_coupling_size_MHz": 138, "highest_NQR_line_MHz": 23.0}, "Sc": {"Vzz_1e21_V_per_m2": 0.53, "asymmetry": 0.82, "isotope": "45Sc", "quadrupole_coupling_size_MHz": 2.8, "highest_NQR_line_MHz": 0.556}, "Cr": {"Vzz_1e21_V_per_m2": 0.38, "asymmetry": 0.52, "isotope": "53Cr", "quadrupole_coupling_size_MHz": 1.38, "highest_NQR_line_MHz": 0.721}, "O1": {"Vzz_1e21_V_per_m2": 3.15, "asymmetry": 0.78, "isotope": "17O", "quadrupole_coupling_size_MHz": 1.95, "highest_NQR_line_MHz": 0.535}, "O2": {"Vzz_1e21_V_per_m2": 1.44, "asymmetry": 0.1, "isotope": "17O", "quadrupole_coupling_size_MHz": 0.892, "highest_NQR_line_MHz": 0.267}, "O3": {"Vzz_1e21_V_per_m2": 2.1, "asymmetry": 0.41, "isotope": "17O", "quadrupole_coupling_size_MHz": 1.3, "highest_NQR_line_MHz": 0.378}}}, "structure": {"cell": {"a": 5.471, "b": 5.72, "c": 9.595, "beta": 124.7}, "sites": [["Bi", "4e", 0.2582, 0.0453, 0.7492], ["Sc", "2a", 0, 0, 0], ["Cr", "2d", 0.5, 0, 0.5], ["O", "4e", 0.1552, 0.0291, 0.2568], ["O", "4e", 0.2451, 0.6906, 0.0476], ["O", "4e", 0.364, 0.2029, 0.0489]], "relaxed_in": "r²SCAN+U (U = 1 eV on Cr)", "starting_structure": "a calculated one from the Alexandria database"}, "ground_state": {"method": "r²SCAN+U", "program": "dft", "energy_above_hull_meV_per_atom": 34, "magnetic_order": "antiferromagnetic"}, "notes_on_the_results": {"notes": ["By Löwdin's projections, Bi's p orbital along the axis of Vzz holds 0.54 electrons, and the two across it 0.53 each on average. These counts move charge from anions to cations, so they compare only between sites with like neighbours, and to about 0.03 electron. In our tests an imbalance of under 0.2 electron followed the gradient poorly.", "Where the asymmetry is near 1, Vzz's sign and axis say little."]}, "run_times": {"this_property": ["r²SCAN+U single point with electric field gradients (20 atoms, 150 k-points, spin-polarised, 800 eV cutoff): 99 s on 16 vCPUs (AMD EPYC).", "r²SCAN+U single point (20 atoms, 150 k-points, spin-polarised): 42 s on 16 vCPUs (AMD EPYC).", "Together these used 38 vCPU-minutes."]}}